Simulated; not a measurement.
{"series": "Core levels of the products of the adsorption of the compounds SiX4 on bare W(110)", "what_changes": "the ligands", "about": "These values are gathered from the members' own records, and the series may have further members that aren't given here. A pair of members is compared in the methods that have both. The methods disagree on it if two put it in opposite orders, each by more than any stated margin, and it's otherwise too close to tell if one is within that margin. Signs are counted likewise. A percentage is null where the mean size is within the margin. Agreement between methods doesn't show that they're right.", "quantities": [{"quantity": "Si 2p3/2 binding energy from the Fermi level, in eV", "methods_and_checks": ["Plane-wave PAW DFT in VASP 6.6.1, as the difference of total energies with and without a core hole, corrected on a surface for the hole's periodic images. Each functional takes the same structure, which r²SCAN+rVV10 in our DFT code relaxed, mostly from a learned potential's proposal. Each element's binding energies are tied to one measured line, so the functionals' agreement on their size shows little, and it's their changes between members that test them. The runs have a frozen core, and on our test molecules r²SCAN's 2p shifts of Al, Si, P and S were on average 6 to 7% larger than all-electron PySCF's, by up to 0.6 eV, and some metals' were off by as large a share or more. A small shift whose initial- and final-state parts nearly cancel can be off by a larger one. A member with unlike atoms of an element gives the sort that its note names. Unless the quantity names an element, that atom can be of another element from one member to the next, as the one that binds comes first. Outside metals each face has its own zero, its vacuum level, so a change of binding energy between faces includes that of their potentials, and spectra wouldn't show it as it stands. Members can differ in their site and coverage, and their own records have the known errors."], "members": [{"member": "SiH4", "note": "2p3/2 of Si in SiH3, bonded to 3 H, and to 3 W of the surface; its sort is unchecked against measurements", "r²SCAN": 99.73, "RPBE": 99.78, "PBEsol": 99.83}, {"member": "SiF4", "note": "2p3/2 of Si in F3Si, bonded to 3 F, and to W of the surface; its sort is unchecked against measurements", "r²SCAN": 101.79, "RPBE": 101.73, "PBEsol": 101.72}, {"member": "SiCl4", "note": "2p3/2 of Si in ClSi, bonded to Cl, and to 4 W of the surface; its sort is unchecked against measurements", "r²SCAN": 99.34, "RPBE": 99.39, "PBEsol": 99.53}, {"member": "SiI4", "note": "2p3/2 of Si, bonded to 4 W of the surface; its sort is unchecked against measurements", "r²SCAN": 97.99, "RPBE": 98.16, "PBEsol": 98.36}, {"member": "Si(OEt)4", "note": "2p3/2 of Si in C6H15O3Si, bonded to 3 O, and to W of the surface; its sort is unchecked against measurements", "r²SCAN": 101.07, "RPBE": 101.06, "PBEsol": 101.06}], "agreement": {"margin": 0.1, "all methods": {"on_each_member's_sign": {"agree": 5, "disagree": 0}, "on_each_pair's_order": {"agree": 10, "disagree": 0}}, "RPBE against r²SCAN": {"on_each_member's_sign": {"agree": 5, "disagree": 0}, "on_each_pair's_order": {"agree": 10, "disagree": 0}, "mean_difference": 0.04, "mean_absolute_difference_as_percent_of_the_mean_size": 0.1, "mean_absolute_difference_in_changes_between_members_as_percent_of_their_mean_size": 5.6}, "PBEsol against r²SCAN": {"on_each_member's_sign": {"agree": 5, "disagree": 0}, "on_each_pair's_order": {"agree": 10, "disagree": 0}, "mean_difference": 0.116, "mean_absolute_difference_as_percent_of_the_mean_size": 0.1, "mean_absolute_difference_in_changes_between_members_as_percent_of_their_mean_size": 11.6}}}, {"quantity": "shift of the named atom's line from the free molecule's, in eV", "methods_and_checks": ["Plane-wave PAW DFT in VASP 6.6.1, as the difference of total energies with and without a core hole, corrected on a surface for the hole's periodic images. Each functional takes the same structure, which r²SCAN+rVV10 in our DFT code relaxed, mostly from a learned potential's proposal. Each element's binding energies are tied to one measured line, so the functionals' agreement on their size shows little, and it's their changes between members that test them. The runs have a frozen core, and on our test molecules r²SCAN's 2p shifts of Al, Si, P and S were on average 6 to 7% larger than all-electron PySCF's, by up to 0.6 eV, and some metals' were off by as large a share or more. A small shift whose initial- and final-state parts nearly cancel can be off by a larger one. A member with unlike atoms of an element gives the sort that its note names. Unless the quantity names an element, that atom can be of another element from one member to the next, as the one that binds comes first. Outside metals each face has its own zero, its vacuum level, so a change of binding energy between faces includes that of their potentials, and spectra wouldn't show it as it stands. Members can differ in their site and coverage, and their own records have the known errors."], "members": [{"member": "SiH4", "note": "2p3/2 of Si in SiH3, bonded to 3 H, and to 3 W of the surface; counted from free SiH4's Si bonded to 4 H; its sort is unchecked against measurements", "r²SCAN": -2.46, "RPBE": -2.64, "PBEsol": -2.35}, {"member": "SiF4", "note": "2p3/2 of Si in F3Si, bonded to 3 F, and to W of the surface; counted from free SiF4's Si bonded to 4 F; its sort is unchecked against measurements", "r²SCAN": -5.17, "RPBE": -5.13, "PBEsol": -4.96}, {"member": "SiCl4", "note": "2p3/2 of Si in ClSi, bonded to Cl, and to 4 W of the surface; counted from free SiCl4's Si bonded to 4 Cl; its sort is unchecked against measurements", "r²SCAN": -5.94, "RPBE": -5.84, "PBEsol": -5.54}, {"member": "SiI4", "note": "2p3/2 of Si, bonded to 4 W of the surface; counted from free SiI4's Si bonded to 4 I; its sort is unchecked against measurements", "r²SCAN": -5.88, "RPBE": -5.66, "PBEsol": -5.43}, {"member": "Si(OEt)4", "note": "2p3/2 of Si in C6H15O3Si, bonded to 3 O, and to W of the surface; counted from free Si(OEt)4's Si bonded to 4 O; its sort is unchecked against measurements", "r²SCAN": -1.52, "RPBE": -1.57, "PBEsol": -1.38}], "agreement": {"margin": 0.1, "all methods": {"on_each_member's_sign": {"agree": 5, "disagree": 0}, "on_each_pair's_order": {"agree": 9, "disagree": 0, "too_close_to_tell": 1}}, "RPBE against r²SCAN": {"on_each_member's_sign": {"agree": 5, "disagree": 0}, "on_each_pair's_order": {"agree": 9, "disagree": 0, "too_close_to_tell": 1}, "mean_difference": 0.026, "mean_absolute_difference_as_percent_of_the_mean_size": 2.8, "mean_absolute_difference_in_changes_between_members_as_percent_of_their_mean_size": 7.7}, "PBEsol against r²SCAN": {"on_each_member's_sign": {"agree": 5, "disagree": 0}, "on_each_pair's_order": {"agree": 9, "disagree": 0, "too_close_to_tell": 1}, "mean_difference": 0.262, "mean_absolute_difference_as_percent_of_the_mean_size": 6.2, "mean_absolute_difference_in_changes_between_members_as_percent_of_their_mean_size": 7.7}}}, {"quantity": "shift from the substrate's own line, of a surface atom that the species has changed, in eV", "methods_and_checks": ["Plane-wave PAW DFT in VASP 6.6.1, as the difference of total energies with and without a core hole, corrected on a surface for the hole's periodic images. Each functional takes the same structure, which r²SCAN+rVV10 in our DFT code relaxed, mostly from a learned potential's proposal. Each element's binding energies are tied to one measured line, so the functionals' agreement on their size shows little, and it's their changes between members that test them. The runs have a frozen core, and on our test molecules r²SCAN's 2p shifts of Al, Si, P and S were on average 6 to 7% larger than all-electron PySCF's, by up to 0.6 eV, and some metals' were off by as large a share or more. A small shift whose initial- and final-state parts nearly cancel can be off by a larger one. A member with unlike atoms of an element gives the sort that its note names. Unless the quantity names an element, that atom can be of another element from one member to the next, as the one that binds comes first. Outside metals each face has its own zero, its vacuum level, so a change of binding energy between faces includes that of their potentials, and spectra wouldn't show it as it stands. Members can differ in their site and coverage, and their own records have the known errors."], "members": [{"member": "SiH4", "note": "4f7/2 of surface W bonded to H and 10 W, and to Si of the species; its sort is unchecked against measurements", "r²SCAN": -0.28, "RPBE": -0.26, "PBEsol": -0.27}, {"member": "SiF4", "note": "4f7/2 of surface W bonded to 10 W, and to F of the species; its sort is unchecked against measurements", "r²SCAN": -0.03, "RPBE": -0.02, "PBEsol": -0.01}, {"member": "SiCl4", "note": "4f7/2 of surface W bonded to 10 W, and to Si and Cl of the species; its sort is unchecked against measurements", "r²SCAN": -0.15, "RPBE": -0.16, "PBEsol": -0.16}, {"member": "SiI4", "note": "4f7/2 of surface W bonded to 10 W, and to Si of the species; the mean of 1 at -0.39 and 1 at -0.13 in r²SCAN; its sort is unchecked against measurements", "r²SCAN": -0.26, "RPBE": -0.26, "PBEsol": -0.25}, {"member": "Si(OEt)4", "note": "4f7/2 of surface W bonded to 10 W, and to O of the species; the mean of 2 at -0.06 and 1 at 0.47 in r²SCAN; its sort is unchecked against measurements", "r²SCAN": 0.12, "RPBE": 0.11, "PBEsol": 0.12}], "agreement": {"margin": 0.1, "all methods": {"on_each_member's_sign": {"agree": 4, "disagree": 0, "too_close_to_tell": 1}, "on_each_pair's_order": {"agree": 7, "disagree": 0, "too_close_to_tell": 3}}, "RPBE against r²SCAN": {"on_each_member's_sign": {"agree": 4, "disagree": 0, "too_close_to_tell": 1}, "on_each_pair's_order": {"agree": 7, "disagree": 0, "too_close_to_tell": 3}, "mean_difference": 0.002, "mean_absolute_difference_as_percent_of_the_mean_size": 6.0, "mean_absolute_difference_in_changes_between_members_as_percent_of_their_mean_size": 7.8}, "PBEsol against r²SCAN": {"on_each_member's_sign": {"agree": 4, "disagree": 0, "too_close_to_tell": 1}, "on_each_pair's_order": {"agree": 8, "disagree": 0, "too_close_to_tell": 2}, "mean_difference": 0.006, "mean_absolute_difference_as_percent_of_the_mean_size": 6.0, "mean_absolute_difference_in_changes_between_members_as_percent_of_their_mean_size": 6.8}}}]}